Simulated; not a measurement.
{"formula": "ZrCoP", "space_group": "Pnma", "property": "Raman spectrum", "method": {"name": "harmonic modes at Γ, from force constants by perturbation theory in r²SCAN", "program": "The DFT code, with our own scripts for the modes and their symmetries", "known_error": "In our tests on 8 metals, half of 23 measured Raman lines were met within 2.1%, but three were 13 to 15% off."}, "notes": ["Only a few kinds of bond are examined in naming a mode's motion, so it may also stretch others.", "The lines' areas aren't calculated.", "The k-points can move a metal's low modes far: in our tests a denser mesh raised one by half in one metal, and made a large imaginary one real in another."], "caution": "Some of these results are doubtful; see the notes after them.", "structure": {"cell": {"a": 6.317, "b": 3.685, "c": 7.109}, "sites": [["Zr", "4c", 0.0174, 0.25, 0.1843], ["Co", "4c", 0.137, 0.25, 0.5605], ["P", "4c", 0.276, 0.25, 0.8889]], "relaxed_in": "r²SCAN", "starting_structure": "a calculated one from the Materials Project"}, "values": {"lines_allowed_by_symmetry": 18, "strongest_line_cm-1": null, "strongest_line_percent_of_area": null, "strongest_line_efficiency_1e-9_per_cm_per_sr": null, "total_efficiency_1e-9_per_cm_per_sr": null, "lines": [{"frequency_cm-1": 158, "symmetry": "B1g", "kinetic_energy_and_motion": "Zr 88%"}, {"frequency_cm-1": 170, "symmetry": "Ag", "kinetic_energy_and_motion": "Zr 88%"}, {"frequency_cm-1": 170, "symmetry": "B2g", "kinetic_energy_and_motion": "Co 44%, Zr 44%"}, {"frequency_cm-1": 184, "symmetry": "Ag", "kinetic_energy_and_motion": "Zr 68%, P 20%"}, {"frequency_cm-1": 199, "symmetry": "B3g", "kinetic_energy_and_motion": "Zr 98%"}, {"frequency_cm-1": 203, "symmetry": "B1g", "kinetic_energy_and_motion": "Co 91%"}, {"frequency_cm-1": 204, "symmetry": "B3g", "kinetic_energy_and_motion": "Co 86%"}, {"frequency_cm-1": 207, "symmetry": "B2g", "kinetic_energy_and_motion": "Co 60%, Zr 32%"}, {"frequency_cm-1": 209, "symmetry": "Ag", "kinetic_energy_and_motion": "Co 88%"}, {"frequency_cm-1": 227, "symmetry": "Ag", "kinetic_energy_and_motion": "Co 96%"}, {"frequency_cm-1": 233, "symmetry": "B2g", "kinetic_energy_and_motion": "Co 91%"}, {"frequency_cm-1": 241, "symmetry": "B2g", "kinetic_energy_and_motion": "Zr 95%"}, {"frequency_cm-1": 310, "symmetry": "Ag", "kinetic_energy_and_motion": "P 84%; stretches Co–P"}, {"frequency_cm-1": 344, "symmetry": "B2g", "kinetic_energy_and_motion": "P 77%, Zr 23%; stretches Co–P"}, {"frequency_cm-1": 381, "symmetry": "B2g", "kinetic_energy_and_motion": "P 99%; stretches Co–P"}, {"frequency_cm-1": 384, "symmetry": "B3g", "kinetic_energy_and_motion": "P 89%; stretches Co–P"}, {"frequency_cm-1": 390, "symmetry": "Ag", "kinetic_energy_and_motion": "P 83%, Zr 16%"}, {"frequency_cm-1": 401, "symmetry": "B1g", "kinetic_energy_and_motion": "P 81%; stretches Co–P"}], "optical_modes_by_where_symmetry_allows_them": {"Raman": "6Ag + 3B1g + 6B2g + 3B3g", "infrared": "5B1u + 2B2u + 5B3u", "neither Raman nor infrared": "3Au"}}, "ground_state": {"method": "r²SCAN", "program": "dft", "energy_above_hull_meV_per_atom": 0, "magnetic_order": "none"}, "notes_on_the_results": {"notes": ["In r²SCAN the crystal has no gap, so any laser would be in resonance.", "A separate calculation of its harmonic spectrum, by frozen waves, found no imaginary mode at its own wavevectors."]}, "run_times": {"this_property": ["r²SCAN DFPT Γ-point phonons with their ground state (12 atoms, 540 k-points): 24 min on 16 vCPUs (Intel Xeon)."]}}